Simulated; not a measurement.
{"property": "formation energy and charge levels of a defect in a 2D semiconductor or insulator", "host": "monolayer PtSe₂ (1T)", "formula": "PtSe2", "defect": "an adatom of Re", "symbol": "Re_ad", "series": ["Adatoms on monolayer PtSe₂, with what is put in changing", "Monolayers with Re as an adatom, with the host changing"], "method": "Plane-wave PAW DFT in our DFT code, on a free-standing monolayer that repeats only in its plane, with no symmetry and no vibrations. r²SCAN+rVV10 made 110 rough relaxations in a cell of 36 sites at one k-point, from different sites, remade bonds, random moves and net spins, and from the lowest neutral shapes among 120 relaxations in a learned potential. The search had no starts from the learned potential PET-MAD. In 3,051 other cases its starts gave a neutral form over 0.1 eV (4% of a typical gap) below the other first starts' in 1.0%, and such a form of another defect in 2.4%. That test covered only neutral states. r²SCAN+rVV10 relaxed the lowest few at each charge in the main cell of 75 sites at Γ, and HSE06, which has no dispersion here, relaxed the lowest few of those, and each charge's shape at the next. r²SCAN+rVV10 also tried HSE06's lowest. rev-vdW-DF2 relaxed only r²SCAN+rVV10's lowest, or failing that HSE06's. Each of these three functionals has its own lattice, which is held. Forces were brought under 0.025 eV/Å. The charges from −2 to +2 were tried. The screened hybrid is a single point on HSE06's structure. It is r²SCAN with a share of exact exchange that follows the sheet's calculated screening, from 6% at short range to 100% at long range. Spin–orbit coupling is only in the values that name it, which are single points with any moment along the normal. Each listed charge's lowest state in the main cell was tested by our DFT code's search for lower electronic states. A charged cell is corrected to a lone defect by our own form of the dielectric-slab correction (after Komsa and others, Phys. Rev. X 4, 031044), with r²SCAN+rVV10's static polarisabilities and the far atoms' potentials.", "lab_check_and_known_error": "This kind missed its lab check for levels, sites and ionisation energies, and passed it for the type of doping. The levels were measured by tunnelling in Mo and W dichalcogenides on substrates, while these sheets are free, and are themselves uncertain by 0.1 to 0.35 eV. With spin–orbit shifts added, HSE06's one-electron levels missed 21 measured depths by 0.30 eV on average (14% of the gap, against a mark of 10%), mostly by being shallower, and ordered 87% of clearly different pairs rightly. Its charge transition levels missed 12 by 0.29 eV (15%), the screened hybrid's by 0.27 (14%), and both ordered only 55% rightly. HSE06 had the measured type of doping in 24 of 26 cases, and the site, shape or spin in 10 of 14, some of them measured on thicker crystals, and two hosts' ionisation energies missed by 3% on average. Before doubtful measurements were set aside those were 25 of 29, 10 of 15 and, for three hosts, 6%. No formation energy was checked against a measurement. In r²SCAN+rVV10, and mostly in Mo and W dichalcogenides, a cell about twice as large moved formation energies and levels by 0.02 eV on average (under 1% of the mean energy or gap), though a shallow carrier's can move by 0.2. In that functional VASP repeated 49 formation energies to 0.02 eV on average (0.7% of their mean size), and 99 levels to under 0.01 eV (0.3% of the gap). In 59 cases from across this kind, a search with three times the starts found an HSE06 state that was over 0.1 eV lower (4% of a typical gap) at 10 of 195 charges, by up to 0.85 eV, though at none in a Mo or W dichalcogenide.", "definitions": "A defect counts as named while its guests stay near their sites and no other atom leaves its own by most of a bond. Other defects of the same atoms, such as swaps, weren't searched in full. Charge transition levels are thermodynamic, between the lowest shapes and spins found at each charge, and include the weakly screened energy of charging a sheet in vacuum. Of the band gaps, only the screened hybrid's and G₀W₀'s have that energy too, so a level just beyond another method's edge (a negative depth) can be inside a free sheet's gap. The screened hybrid's depths can be a few tenths of an eV too large, as its gap is mostly wider than G₀W₀'s and lacks spin–orbit coupling. A substrate or a dielectric would narrow the gap, and make donors and acceptors shallower. A carrier spreads over the cell if its mean weight on the outer half of the atoms is over 60% of that on all. A charge that is only such a carrier isn't counted, and a method that doesn't hold a charge has no value for its levels. A defect that is positive at mid-gap acts as a donor, and one that is negative as an acceptor, while a neutral one may still be a deep trap. There two charges are given where a level lies within 0.1 eV, and a neutral defect's spread carrier counts as given up. The screening length is 2π times the in-plane polarisability. One-electron levels are Kohn–Sham eigenvalues above that method's valence band, aligned by the far atoms with no charge correction. They're among the ten bands on either side of the last filled one, less those that spread over the cell. Without spin or spin–orbit coupling each holds two electrons. HSE06's solid reservoirs have r²SCAN+rVV10's cells, which are scaled to its own minimum unless they hold layers, chains or molecules. In a limit that is rich in one of the host's elements, the monolayer sets the other's, and no further compound is considered. A method in which the monolayer is unstable against its elements has no such limits. Heights count from the bent sheet, and nearest atoms are in Å from the defect's middle, with z along the normal. Moments are Hirshfeld's. A small v is a vacancy.", "notes": ["HSE06 suits metals poorly, so its formation energies that rest on metallic Pt are less sure, though the levels don't rest on that. In HSE06, r²SCAN+rVV10 and rev-vdW-DF2 that metal has a cohesion of about 4.9, 6.1 and 5.9 eV an atom.", "HSE06 suits metals poorly, so its formation energies that rest on metallic Re are less sure, though the levels don't rest on that. In HSE06, r²SCAN+rVV10 and rev-vdW-DF2 that metal has a cohesion of about 6.8, 8.0 and 8.1 eV an atom.", "In HSE06 and r²SCAN+rVV10 neutral Re_ad is metastable, since the same atoms are lower as another defect, which is described at the end. No barrier between them was calculated, and no other neutral value is of that form.", "Re_ad(+2) fits the model of its charge poorly, so its correction is less sure.", "Re_ad(0) has opposed moments in HSE06, which favours them, so it may be a broken-symmetry stand-in for the true spin state. Its largest moment is 1.6 μB there, and 1.0 in r²SCAN+rVV10.", "Re_ad(-1) has opposed moments in HSE06, which favours them, so it may be a broken-symmetry stand-in for the true spin state.", "At the charge 0 the atoms ended as another defect than HSE06's, or didn't settle, in rev-vdW-DF2, so those values are left out.", "At the charge -1, r²SCAN+rVV10's lowest state has its carrier too far from the defect to count, and the one that would count has another shape than HSE06's, so that method's values and those of the runs that start from it are left out.", "In HSE06 the level to the charge -2 lies well inside the conduction band, and isn't listed."], "host_values": {"lattice_constants_Å": {"HSE06": [3.692], "r²SCAN+rVV10": [3.684], "rev-vdW-DF2": [3.719]}, "bonds_in_HSE06_Å": {"Pt–Se": [2.5]}, "band_gap_eV": {"HSE06": 1.98, "screened hybrid": 2.47, "r²SCAN+rVV10": 1.57, "rev-vdW-DF2": 1.3, "r²SCAN+rVV10 with spin–orbit coupling": 1.4, "G₀W₀ from r²SCAN, on HSE06's structure": 2.35}, "valence_band_from_the_vacuum_eV": {"HSE06": -6.13, "screened hybrid": -6.44, "r²SCAN+rVV10": -5.95, "rev-vdW-DF2": -5.86, "r²SCAN+rVV10 with spin–orbit coupling": -5.75}, "static_screening_length_in_r²SCAN+rVV10_Å": 45.9, "formation_energy_eV_per_formula_unit": {"HSE06": -1.55, "r²SCAN+rVV10": -1.06, "rev-vdW-DF2": -0.88}}, "formation_energy_when_neutral_eV": {"caution": "Some of these results are doubtful; see the notes after them.", "from hcp Re": {"HSE06": 4.1, "r²SCAN+rVV10": 4.07}, "notes_on_the_results": {"caution": ["The defect overlaps its images, so this value depends on the cell's size. In r²SCAN+rVV10 it moves by +0.16 eV from Γ to the zone's boundary. In HSE06 the neutral adatom has moved one of the sheet's atoms 1.4 Å off its site, so this isn't a plain adatom's value. At the charge 0 the same atoms were 1.4 eV lower as another defect, in HSE06, which isn't counted."]}}, "energy_released_as_the_free_neutral_atom_joins_the_sheet_eV": {"HSE06": 2.74, "r²SCAN+rVV10": 3.89}, "charge_with_the_Fermi_level_at_mid_gap": {"HSE06": "0", "screened hybrid": "+1 or 0"}, "charges_stable_within_the_gap": {"HSE06": [1, 0, -1], "screened hybrid": [2, 1, 0, -1]}, "charge_transition_levels": [{"transition": "(+2/+1)", "caution": "Some of these results are doubtful; see the notes after them.", "from_the_vacuum_eV": {"HSE06": -6.22, "screened hybrid": -6.24, "r²SCAN+rVV10": -6.21, "rev-vdW-DF2": -6.14, "r²SCAN+rVV10 with spin–orbit coupling": -6.22}, "above_the_valence_band_eV": {"HSE06": -0.09, "screened hybrid": 0.2, "r²SCAN+rVV10": -0.26, "rev-vdW-DF2": -0.28, "r²SCAN+rVV10 with spin–orbit coupling": -0.47}, "below_the_conduction_band_eV": {"HSE06": 2.06, "screened hybrid": 2.27, "r²SCAN+rVV10": 1.83, "rev-vdW-DF2": 1.58, "r²SCAN+rVV10 with spin–orbit coupling": 1.86}, "notes_on_the_results": {"caution": ["At the charge +2 the same atoms were 0.4 eV lower as another defect, in r²SCAN+rVV10's rough search, which isn't counted."]}}, {"transition": "(+1/0)", "caution": "Some of these results are doubtful; see the notes after them.", "from_the_vacuum_eV": {"HSE06": -5.26, "screened hybrid": -5.28, "r²SCAN+rVV10": -5.3, "r²SCAN+rVV10 with spin–orbit coupling": -5.29}, "above_the_valence_band_eV": {"HSE06": 0.87, "screened hybrid": 1.16, "r²SCAN+rVV10": 0.65, "r²SCAN+rVV10 with spin–orbit coupling": 0.46}, "below_the_conduction_band_eV": {"HSE06": 1.11, "screened hybrid": 1.31, "r²SCAN+rVV10": 0.92, "r²SCAN+rVV10 with spin–orbit coupling": 0.94}, "notes_on_the_results": {"caution": ["In HSE06 the neutral adatom has moved one of the sheet's atoms 1.4 Å off its site, so this isn't a plain adatom's value. At the charge 0 the same atoms were 1.4 eV lower as another defect, in HSE06, which isn't counted."]}}, {"transition": "(0/-1)", "caution": "Some of these results are doubtful; see the notes after them.", "from_the_vacuum_eV": {"HSE06": -4.53, "screened hybrid": -4.53}, "above_the_valence_band_eV": {"HSE06": 1.6, "screened hybrid": 1.91}, "below_the_conduction_band_eV": {"HSE06": 0.37, "screened hybrid": 0.56}, "notes_on_the_results": {"caution": ["In HSE06 the neutral adatom has moved one of the sheet's atoms 1.4 Å off its site, so this isn't a plain adatom's value. At the charge 0 the same atoms were 1.4 eV lower as another defect, in HSE06, which isn't counted. At the charge -1 the same atoms were 0.7 eV lower as another defect, in r²SCAN+rVV10's rough search, which isn't counted."]}}], "agreement_of_the_methods": "HSE06 and r²SCAN+rVV10 agree on the sign of the formation energy from the elements, and span 0.03 eV, or 1% of the largest. HSE06 and screened hybrid agree on its charge at mid-gap, though a level lies close to there. From the vacuum, the 4 functionals' (+2/+1) levels span 0.10 eV, or 5% of HSE06's gap. From the vacuum, the 3 functionals' (+1/0) levels span 0.04 eV, or 2% of HSE06's gap. From the vacuum, the 2 functionals' (0/-1) levels span 0.00 eV, or 0% of HSE06's gap.", "states": [{"charge": 2, "method": "HSE06", "net_spin_μB": 1, "structure": "One Se lies 1.32 Å outwards and 0.64 Å sideways from a site of Se, with 1 Re at 2.22 Å and 1 Pt at 2.80 Å. From it, that site's other neighbours are 2 Pt at 3.86 Å. One Re lies 0.09 Å outwards and 1.19 Å sideways from a site of Se, with 4 Se at 2.22, 2.57 (×2) and 2.89 Å and 4 Pt at 2.50 (×2), 3.39 and 3.43 Å.", "largest_moments_μB": ["Re 0.98", "Se -0.06"], "Bader_charges_e": ["Se -0.18", "Re +0.95"], "one_electron_levels_in_the_gap_eV": {"HSE06": ["1.28: up, empty, 55% on Se, 30% on Pt, 15% on Re", "1.53: up, empty, 57% on Se, 31% on Pt, 12% on Re", "1.61: up, empty, 54% on Se, 38% on Pt, 8% on Re", "1.82: up, empty, 52% on Se, 26% on Pt, 22% on Re", "1.94: up, empty, 60% on Se, 34% on Pt, 6% on Re", "1.25: down, empty, 48% on Se, 34% on Pt, 18% on Re", "1.51: down, empty, 52% on Se, 31% on Pt, 17% on Re", "1.94 (×2): down, empty, 53% on Se, 32% on Pt, 16% on Re"], "r²SCAN+rVV10 with spin–orbit coupling": ["0.63: empty", "0.69: empty", "0.83: empty", "0.91: empty", "0.99: empty", "1.05: empty", "1.17: empty", "1.24: empty", "1.28: empty", "1.36 (×3): empty", "1.39: empty"]}, "charge_correction_eV": 2.94, "nearest_atoms": ["Se 0.71 0.41 2.71", "Re -0.87 -0.50 1.45", "Pt 1.92 1.11 0.29", "Pt -1.85 1.24 -0.05", "Pt 0.15 -2.22 -0.05", "Se -1.72 -2.92 1.60", "Se -3.39 -0.02 1.59", "Se -1.74 -1.00 -1.26", "Se 0.14 2.16 -1.13", "Se 1.94 -0.96 -1.13", "Pt -3.57 -2.06 0.12", "Se 1.97 3.34 1.45", "Se 3.88 0.03 1.45", "Se -1.78 3.31 1.29", "Se 1.97 -3.20 1.29"]}, {"charge": 1, "method": "HSE06", "net_spin_μB": 2, "structure": "One Se lies 1.09 Å outwards and 0.71 Å sideways from a site of Se, with 1 Re at 2.25 Å and 1 Pt at 2.59 Å. From it, that site's other neighbours are 2 Pt at 3.70 Å. One Re lies 0.16 Å outwards and 1.31 Å sideways from a site of Se, with 4 Se at 2.25, 2.63 (×2) and 2.93 Å and 3 Pt at 2.50 (×2) and 3.33 Å.", "largest_moments_μB": ["Re 1.65", "Se 0.14", "Se -0.08", "Pt 0.07", "Se 0.05"], "Bader_charges_e": ["Se -0.21", "Re +0.92"], "one_electron_levels_in_the_gap_eV": {"HSE06": ["0.45: up, filled, 61% on Se, 21% on Re, 18% on Pt", "1.56: up, empty, 56% on Se, 28% on Pt, 16% on Re", "1.85: up, empty, 52% on Se, 28% on Pt, 19% on Re", "0.10: down, filled, 78% on Se, 16% on Pt, 7% on Re", "1.50: down, empty, 51% on Se, 32% on Pt, 17% on Re", "1.75: down, empty, 56% on Se, 34% on Pt, 10% on Re", "1.85: down, empty, 55% on Se, 36% on Pt, 10% on Re"], "r²SCAN+rVV10 with spin–orbit coupling": ["0.36: filled", "0.86: empty", "0.99: empty", "1.09: empty", "1.14: empty", "1.18: empty", "1.26: empty", "1.33: empty"]}, "charge_correction_eV": 0.76, "nearest_atoms": ["Se 0.79 0.46 2.51", "Re -0.96 -0.56 1.54", "Pt 2.02 1.17 0.34", "Pt -1.82 1.21 -0.01", "Pt 0.14 -2.18 -0.01", "Se -1.74 -3.07 1.52", "Se -3.53 0.03 1.52", "Se -1.72 -0.99 -1.26", "Se 0.18 2.15 -1.05", "Se 1.95 -0.92 -1.05", "Pt -3.56 -2.05 0.09", "Se 3.97 0.07 1.46", "Se 2.05 3.40 1.46", "Se -1.75 3.29 1.33", "Se 1.98 -3.16 1.33"]}, {"charge": 0, "method": "HSE06", "net_spin_μB": 1, "structure": "One Se lies 1.14 Å outwards and 0.78 Å sideways from a site of Se, with 1 Re at 2.25 Å and 1 Pt at 2.60 Å. From it, that site's other neighbours are 2 Pt at 3.73 and 3.75 Å. One Re lies 0.21 Å outwards and 1.26 Å sideways from a site of Se, with 4 Se at 2.25, 2.50, 2.67 and 2.97 Å and 3 Pt at 2.49, 2.53 and 3.36 Å. Of the host's atoms, these have drawn apart: Pt–Se from 2.50 to 3.02 Å. The sheet bends by 0.2 Å across the cell.", "largest_moments_μB": ["Re 1.59", "Pt -0.36", "Se -0.34", "Se 0.13", "Se -0.08", "Pt 0.08", "Se -0.07"], "Bader_charges_e": ["Se -0.28", "Re +0.91"], "one_electron_levels_in_the_gap_eV": {"HSE06": ["0.54: up, filled, 59% on Se, 22% on Re, 19% on Pt", "1.66: up, empty, 55% on Se, 35% on Pt, 10% on Re", "1.83: up, empty, 56% on Se, 32% on Pt, 13% on Re", "1.88: up, empty, 54% on Se, 35% on Pt, 11% on Re", "0.09: down, filled, 75% on Se, 17% on Pt, 8% on Re", "1.65: down, empty, 52% on Se, 33% on Pt, 15% on Re", "1.84: down, empty, 55% on Se, 35% on Pt, 10% on Re"], "r²SCAN+rVV10 with spin–orbit coupling": ["0.04 (×2): filled", "0.11: filled", "0.55: filled", "0.75: filled", "1.15 (×2): empty", "1.20: empty", "1.24: empty", "1.32: empty", "1.37: empty"]}, "nearest_atoms": ["Se 0.81 0.47 2.61", "Re -0.97 -0.51 1.64", "Pt 2.02 1.13 0.40", "Pt -1.83 1.19 0.05", "Se -1.74 -2.89 1.69", "Pt 0.11 -2.20 0.09", "Se -3.58 0.06 1.54", "Se -1.72 -1.02 -1.18", "Se 1.93 -0.96 -0.99", "Se 0.18 2.10 -1.00", "Se 2.03 3.37 1.50", "Pt -3.56 -2.06 0.17", "Se 3.96 0.02 1.51", "Se 1.96 -3.22 1.38", "Se -1.77 3.28 1.36"], "next_states_found": [{"higher_by_eV": {"HSE06": 0.07}, "net_spin_μB": 1, "structure": "One Se lies 0.99 Å outwards and 0.65 Å sideways from a site of Se, with 1 Re at 2.25 Å and 1 Pt at 2.53 Å. From it, that site's other neighbours are 2 Pt at 3.63 Å. One Re lies 0.10 Å outwards and 1.39 Å sideways from a site of Se, with 4 Se at 2.25, 2.59 (×2) and 2.84 Å and 3 Pt at 2.49 (×2) and 3.23 Å."}, {"higher_by_eV": {"HSE06": 0.08}, "net_spin_μB": 3, "structure": "One Se lies 1.27 Å outwards and 0.93 Å sideways from a site of Se, with 1 Re at 2.27 Å and 1 Pt at 2.63 Å. From it, that site's other neighbours are 2 Pt at 3.90 Å. One Re lies 0.18 Å outwards and 1.04 Å sideways from a site of Se, with 4 Se at 2.27, 2.88 (×2) and 3.02 Å and 3 Pt at 2.48 (×2) and 3.44 Å. The sheet bends by 0.2 Å across the cell."}]}, {"charge": -1, "method": "HSE06", "net_spin_μB": 2, "structure": "One Se lies 1.13 Å outwards and 0.85 Å sideways from a site of Se, with 1 Re at 2.26 Å and 1 Pt at 2.59 Å. From it, that site's other neighbours are 2 Pt at 3.72 Å. One Re lies 0.34 Å outwards and 1.26 Å sideways from a site of Se, with 4 Se at 2.26, 2.51 (×2) and 3.04 Å and 3 Pt at 2.54 (×2) and 3.39 Å. Of the host's atoms, these have drawn apart: Pt–Se from 2.50 to 3.00 Å and Pt–Se from 2.50 to 3.01 Å. The sheet bends by 0.3 Å across the cell.", "largest_moments_μB": ["Re 1.65", "Pt -0.35", "Pt 0.35", "Se 0.34", "Se -0.33", "Se 0.15", "Pt 0.11"], "Bader_charges_e": ["Se -0.34", "Re +0.90"], "one_electron_levels_in_the_gap_eV": {"HSE06": ["0.54: up, filled, 60% on Se, 20% on Pt, 20% on Re", "1.95: up, empty, 53% on Se, 28% on Pt, 19% on Re", "0.15: down, filled, 70% on Se, 21% on Pt, 9% on Re", "1.83: down, empty, 52% on Se, 33% on Pt, 15% on Re"]}, "charge_correction_eV": 0.71, "nearest_atoms": ["Se 0.85 0.50 2.67", "Re -0.98 -0.56 1.86", "Pt 2.02 1.16 0.45", "Se -3.43 -0.04 1.78", "Pt 0.08 -2.19 0.21", "Se -1.74 -2.95 1.78", "Pt -1.85 1.16 0.20", "Se 1.89 -0.94 -0.90", "Se 0.14 2.10 -0.90", "Se -1.73 -1.00 -1.05", "Se 2.02 3.40 1.55", "Se 3.96 0.04 1.55", "Pt -3.57 -2.07 0.27", "Se 1.96 -3.24 1.44", "Se -1.82 3.31 1.44"], "next_states_found": [{"higher_by_eV": {"HSE06": 0.46}, "net_spin_μB": 0, "structure": "One Re lies 0.04 Å beyond the sheet's outer plane of atoms, in line with a site of Se on the sheet's far side along the normal, with 4 Se at 2.36, 2.38 and 2.41 (×2) Å and 3 Pt at 2.67, 2.71 and 2.83 Å. Of the host's atoms, these have drawn apart: Pt–Se from 2.50 to 3.46 Å and Pt–Se from 2.50 to 3.57 Å. The sheet bends by 0.2 Å across the cell."}]}], "lowest_neutral_shapes_of_the_search": [{"method": "r²SCAN+rVV10, roughly, in the small cell", "above_the_lowest_eV": 0.0, "net_spin_μB": 1, "structure": "One Se lies 1.04 Å outwards and 0.67 Å sideways from a site of Se, with 1 Re at 2.25 Å and 1 Pt at 2.59 Å. From it, that site's other neighbours are 2 Pt at 3.67 Å. One Re lies 0.10 Å outwards and 1.36 Å sideways from a site of Se, with 4 Se at 2.25, 2.58 (×2) and 2.91 Å and 3 Pt at 2.50 (×2) and 3.25 Å."}, {"method": "r²SCAN+rVV10, roughly, in the small cell", "above_the_lowest_eV": 0.64, "net_spin_μB": 1, "structure": "One Re lies 0.01 Å beyond the sheet's outer plane of atoms, in a hollow, with 4 Se at 2.33 (×2), 2.39 and 2.46 Å and 3 Pt at 2.65, 2.75 and 2.81 Å. Of the host's atoms, these have drawn apart: Pt–Se from 2.51 to 3.00 Å and Pt–Se from 2.51 to 3.68 Å. The sheet bends by 0.2 Å across the cell."}, {"method": "r²SCAN+rVV10, roughly, in the small cell", "above_the_lowest_eV": 0.65, "net_spin_μB": 1, "structure": "One Re lies 0.02 Å beyond the sheet's outer plane of atoms, in line with a site of Se on the sheet's far side along the normal, with 4 Se at 2.38 (×2) and 2.42 (×2) Å and 3 Pt at 2.69, 2.74 and 2.76 Å. Of the host's atoms, these have drawn apart: Pt–Se from 2.51 to 3.40 Å and Pt–Se from 2.51 to 3.58 Å. The sheet bends by 0.2 Å across the cell."}, {"method": "r²SCAN+rVV10, roughly, in the small cell", "above_the_lowest_eV": 0.72, "net_spin_μB": 3, "structure": "One Re lies 0.10 Å beyond the sheet's outer plane of atoms, in line with a site of Se on the sheet's far side along the normal, with 4 Se at 2.38, 2.46, 2.48 and 2.61 Å and 3 Pt at 2.58, 2.66 and 2.81 Å. Of the host's atoms, these have drawn apart: Pt–Se from 2.51 to 3.48 Å and Pt–Se from 2.51 to 3.49 Å."}], "the_same_neutral_atoms_as_another_defect": {"lower_by_eV": {"HSE06": 1.37, "r²SCAN+rVV10": 1.39}, "method": "HSE06", "net_spin_μB": 1, "structure": "One Se lies 2.00 Å outwards and 0.26 Å sideways from a site of Se, with 1 Re at 2.20 Å. From it, that site's other neighbours are 3 Pt at 3.86, 3.92 and 4.13 Å. One Re lies 0.18 Å inwards and 0.07 Å sideways from a site of Se, with 3 Se at 2.20, 3.15 and 3.17 Å and 3 Pt at 2.44 and 2.49 (×2) Å."}, "run_times": ["r²SCAN+rVV10 single point in our DFT code (36 atoms): 16 s on 4 vCPUs (AMD EPYC).", "r²SCAN+rVV10 rough relaxations of the search, up to eight in turn, in our DFT code, 18 runs (37 atoms): 99 to 3,919 s each on 4 vCPUs (AMD EPYC 9755).", "relaxations with a learned potential, and not DFT (37 atoms): 6 s on one shared H100.", "r²SCAN+rVV10 single point in our DFT code, 7 runs (75 to 76 atoms): 33 to 176 s each on 16 vCPUs (AMD EPYC, AMD EPYC 9755).", "r²SCAN+rVV10 relaxation in our DFT code, 17 runs (76 atoms): 189 to 969 s each on 16 vCPUs (AMD EPYC 9755, Intel Xeon 6975P-C).", "HSE06 single point in our DFT code (75 atoms): 15 s on one H200.", "HSE06 relaxation in our DFT code, 19 runs (76 atoms): 13 to 40 s each on one H100.", "r²SCAN+rVV10 search for a lower electronic state in our DFT code, 6 runs (76 atoms): 306 to 748 s each on 16 vCPUs (AMD EPYC 9755).", "HSE06 search for a lower electronic state in our DFT code, 7 runs (76 atoms): 27 to 41 s each on one H100.", "screened hybrid single point in our DFT code (75 atoms): 23 s on one H200.", "screened hybrid single point with a search for a lower electronic state in our DFT code, 5 runs (76 atoms): 83 to 104 s each on one H100.", "rev-vdW-DF2 single point in our DFT code (75 atoms): 21 s on 16 vCPUs (AMD EPYC).", "rev-vdW-DF2 relaxation with a search for a lower electronic state in our DFT code, 5 runs (76 atoms): 139 to 469 s each on 16 vCPUs (AMD EPYC 9755).", "r²SCAN+rVV10 spin–orbit single point in our DFT code (75 atoms): 12 s on one H100.", "r²SCAN+rVV10 spin–orbit single point with a search for a lower electronic state in our DFT code, 5 runs (76 atoms): 21 to 47 s each on one H100."]}